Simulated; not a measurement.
{"formula": "LiSbO3", "space_group": "Pnna", "property": "Mössbauer parameters", "of": {"nucleus": "121Sb"}, "method": {"name": "r²SCAN", "program": "dft", "known_error": "In our tests its isomer shifts missed 16 measured ones by 0.5 mm/s on average, and its quadrupole couplings missed 83 measured ones of various elements, three of them Sb's, by 10% in the median."}, "notes": ["The parameters are for atoms at rest. Velocities are for the γ ray of 37.13 keV. The coupling is eQVzz, for the ground level's tabulated quadrupole moment Q of −543 mb (Stone, IAEA, INDC(NDS)-0833, 2021).", "The isomer shift is against InSb, from the density at the nucleus by a straight line that is fitted to the measured shifts of 16 sites. In our tests that line put InSb itself at +0.47 mm/s, and not at zero. How well it ranks similar crystals hasn't been tested.", "Spin–orbit coupling is left out, which can move the gradients at and beside Sb. In our tests it moved some heavy elements' by next to nothing, and Bi's in Bi₂Se₃ by over half.", "The remaining notes are on the crystal's structure and ground state.", "The gap in r²SCAN is typically 20 to 30% too narrow, by our tests."], "values": {"sites": {"Sb": {"isomer_shift_mm_per_s": 8.14, "quadrupole_coupling_mm_per_s": 2.44, "Vzz_1e21_V_per_m2": -5.56, "asymmetry": 0.33, "Vzz_axis": "at 16° to its shortest bond (to O)"}}}, "structure": {"cell": {"a": 5.197, "b": 4.892, "c": 8.522}, "sites": [["Li", "4c", 0.25, 0, 0.1919], ["Sb", "4c", 0.25, 0, 0.5948], ["O", "4d", 0.5915, 0.25, 0.25], ["O", "8e", 0.0752, 0.2071, 0.4192]], "relaxed_in": "r²SCAN", "starting_structure": "a measured one from the Crystallography Open Database"}, "ground_state": {"method": "r²SCAN", "program": "dft", "energy_above_hull_meV_per_atom": 0, "magnetic_order": "none"}, "notes_on_the_results": {"notes": ["By Löwdin's projections, Sb's valence shell holds 0.98 s and 1.77 p electrons, of which the p orbital along the axis of Vzz holds 0.58 electrons, and the two across it 0.59 each on average. These counts move charge from anions to cations, so they compare only between sites with like neighbours, and to about 0.03 electron. In our tests an imbalance of under 0.2 electron followed the gradient poorly. In a few test crystals an s electron was worth about −19 mm/s of shift, and a p electron +1."]}, "run_times": {"this_property": ["r²SCAN single point with electric field gradients (20 atoms, 180 k-points): 17 s on 4 vCPUs (AMD EPYC).", "r²SCAN single point (20 atoms, 180 k-points): 25 s on 4 vCPUs (AMD EPYC).", "Together these used 2.8 vCPU-minutes."]}}